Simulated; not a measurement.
{"series": "Core levels after a step on bare Rh(111): WF₆ loses one F after another, the first as it arrives from the gas", "what_changes": "the number of ligands already lost", "about": "These values are gathered from the members' own records, and the series may have further members that aren't given here. A pair of members is compared in the methods that have both. The methods disagree on it if two put it in opposite orders, each by more than any stated margin, and it's otherwise too close to tell if one is within that margin. Signs are counted likewise. A percentage is null where the mean size is within the margin. Agreement between methods doesn't show that they're right.", "quantities": [{"quantity": "W 4f7/2 binding energy from the Fermi level, in eV", "methods_and_checks": ["Plane-wave PAW DFT in VASP 6.6.1, as the difference of total energies with and without a core hole, corrected on a surface for the hole's periodic images. Each functional takes the same structure, which r²SCAN+rVV10 in our DFT code relaxed, mostly from a learned potential's proposal. Each element's binding energies are tied to one measured line, so the functionals' agreement on their size shows little, and it's their changes between members that test them. The runs have a frozen core, and on our test molecules r²SCAN's 2p shifts of Al, Si, P and S were on average 6 to 7% larger than all-electron PySCF's, by up to 0.6 eV, and some metals' were off by as large a share or more. A small shift whose initial- and final-state parts nearly cancel can be off by a larger one. A member with unlike atoms of an element gives the sort that its note names. Unless the quantity names an element, that atom can be of another element from one member to the next, as the one that binds comes first. Outside metals each face has its own zero, its vacuum level, so a change of binding energy between faces includes that of their potentials, and spectra wouldn't show it as it stands. Members can differ in their site and coverage, and their own records have the known errors."], "members": [{"member": "0", "note": "4f7/2 of W in F5W, bonded to 5 F, and to Rh of the surface; its sort is unchecked against measurements", "r²SCAN": 34.26, "RPBE": 34.04, "PBEsol": 33.98}, {"member": "1", "note": "4f7/2 of W in F4W, bonded to 4 F, and to Rh of the surface; its sort is unchecked against measurements", "r²SCAN": 34.17, "RPBE": 33.97, "PBEsol": 33.92}], "agreement": {"margin": 0.1, "all methods": {"on_each_member's_sign": {"agree": 2, "disagree": 0}, "on_each_pair's_order": {"agree": 0, "disagree": 0, "too_close_to_tell": 1}}, "RPBE against r²SCAN": {"on_each_member's_sign": {"agree": 2, "disagree": 0}, "on_each_pair's_order": {"agree": 0, "disagree": 0, "too_close_to_tell": 1}, "mean_difference": -0.21, "mean_absolute_difference_as_percent_of_the_mean_size": 0.6, "mean_absolute_difference_in_changes_between_members_as_percent_of_their_mean_size": null}, "PBEsol against r²SCAN": {"on_each_member's_sign": {"agree": 2, "disagree": 0}, "on_each_pair's_order": {"agree": 0, "disagree": 0, "too_close_to_tell": 1}, "mean_difference": -0.265, "mean_absolute_difference_as_percent_of_the_mean_size": 0.8, "mean_absolute_difference_in_changes_between_members_as_percent_of_their_mean_size": null}}}, {"quantity": "F 1s binding energy from the Fermi level, in eV", "methods_and_checks": ["Plane-wave PAW DFT in VASP 6.6.1, as the difference of total energies with and without a core hole, corrected on a surface for the hole's periodic images. Each functional takes the same structure, which r²SCAN+rVV10 in our DFT code relaxed, mostly from a learned potential's proposal. Each element's binding energies are tied to one measured line, so the functionals' agreement on their size shows little, and it's their changes between members that test them. The runs have a frozen core, and on our test molecules r²SCAN's 2p shifts of Al, Si, P and S were on average 6 to 7% larger than all-electron PySCF's, by up to 0.6 eV, and some metals' were off by as large a share or more. A small shift whose initial- and final-state parts nearly cancel can be off by a larger one. A member with unlike atoms of an element gives the sort that its note names. Unless the quantity names an element, that atom can be of another element from one member to the next, as the one that binds comes first. Outside metals each face has its own zero, its vacuum level, so a change of binding energy between faces includes that of their potentials, and spectra wouldn't show it as it stands. Members can differ in their site and coverage, and their own records have the known errors."], "members": [{"member": "0", "note": "1s of F, bonded to 3 Rh of the surface; its sort is unchecked against measurements", "r²SCAN": 682.61, "RPBE": 682.65, "PBEsol": 682.78}, {"member": "1", "note": "1s of F, bonded to 3 Rh of the surface; its sort is unchecked against measurements", "r²SCAN": 682.65, "RPBE": 682.7, "PBEsol": 682.81}], "agreement": {"margin": 0.1, "all methods": {"on_each_member's_sign": {"agree": 2, "disagree": 0}, "on_each_pair's_order": {"agree": 0, "disagree": 0, "too_close_to_tell": 1}}, "RPBE against r²SCAN": {"on_each_member's_sign": {"agree": 2, "disagree": 0}, "on_each_pair's_order": {"agree": 0, "disagree": 0, "too_close_to_tell": 1}, "mean_difference": 0.045, "mean_absolute_difference_as_percent_of_the_mean_size": 0.0, "mean_absolute_difference_in_changes_between_members_as_percent_of_their_mean_size": null}, "PBEsol against r²SCAN": {"on_each_member's_sign": {"agree": 2, "disagree": 0}, "on_each_pair's_order": {"agree": 0, "disagree": 0, "too_close_to_tell": 1}, "mean_difference": 0.165, "mean_absolute_difference_as_percent_of_the_mean_size": 0.0, "mean_absolute_difference_in_changes_between_members_as_percent_of_their_mean_size": null}}}, {"quantity": "shift from the substrate's own line, of a surface atom that the species has changed, in eV", "methods_and_checks": ["Plane-wave PAW DFT in VASP 6.6.1, as the difference of total energies with and without a core hole, corrected on a surface for the hole's periodic images. Each functional takes the same structure, which r²SCAN+rVV10 in our DFT code relaxed, mostly from a learned potential's proposal. Each element's binding energies are tied to one measured line, so the functionals' agreement on their size shows little, and it's their changes between members that test them. The runs have a frozen core, and on our test molecules r²SCAN's 2p shifts of Al, Si, P and S were on average 6 to 7% larger than all-electron PySCF's, by up to 0.6 eV, and some metals' were off by as large a share or more. A small shift whose initial- and final-state parts nearly cancel can be off by a larger one. A member with unlike atoms of an element gives the sort that its note names. Unless the quantity names an element, that atom can be of another element from one member to the next, as the one that binds comes first. Outside metals each face has its own zero, its vacuum level, so a change of binding energy between faces includes that of their potentials, and spectra wouldn't show it as it stands. Members can differ in their site and coverage, and their own records have the known errors."], "members": [{"member": "0", "note": "3d5/2 of surface Rh bonded to 9 Rh, and to F of the species; its sort is unchecked against measurements", "r²SCAN": -0.35, "RPBE": -0.38, "PBEsol": -0.36}, {"member": "1", "note": "3d5/2 of surface Rh bonded to 9 Rh, and to F of the species; its sort is unchecked against measurements", "r²SCAN": -0.35, "RPBE": -0.37, "PBEsol": -0.35}], "agreement": {"margin": 0.1, "all methods": {"on_each_member's_sign": {"agree": 2, "disagree": 0}, "on_each_pair's_order": {"agree": 0, "disagree": 0, "too_close_to_tell": 1}}, "RPBE against r²SCAN": {"on_each_member's_sign": {"agree": 2, "disagree": 0}, "on_each_pair's_order": {"agree": 0, "disagree": 0, "too_close_to_tell": 1}, "mean_difference": -0.025, "mean_absolute_difference_as_percent_of_the_mean_size": 7.1, "mean_absolute_difference_in_changes_between_members_as_percent_of_their_mean_size": null}, "PBEsol against r²SCAN": {"on_each_member's_sign": {"agree": 2, "disagree": 0}, "on_each_pair's_order": {"agree": 0, "disagree": 0, "too_close_to_tell": 1}, "mean_difference": -0.005, "mean_absolute_difference_as_percent_of_the_mean_size": 1.4, "mean_absolute_difference_in_changes_between_members_as_percent_of_their_mean_size": null}}}]}